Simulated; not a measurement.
{"formula": "Zr5Rh3", "space_group": "P6_3/mcm", "property": "relaxed structure and formation energy", "method": {"name": "r²SCAN", "program": "dft", "known_error": "On alloys and other crystals with few anions or none in our tests, it missed measured formation enthalpies by 0.05 eV per atom and volumes by 1.5% on average. Its competing phases and elements may have used any of our builds. Put on one zero, their energies agreed within 0.13 meV per atom in nine of ten, but about one magnetic run in fifty ended in another state."}, "notes": ["A learned potential took the relaxation's first steps, and DFT finished it. No distortion of lower symmetry was looked for, except any that an order of spins or orbitals brings, so the crystal may be unstable against one.", "The hull is built from a list of measured and predicted phases of these elements, in the same method. Most of those were relaxed by a learned potential and then loosely by DFT, which in a few left the potential's cell as it was.", "In our tests the cohesive energies of 22 transition metals missed by 0.4 eV per atom on average, and a compound carries its elements' errors in proportion.", "The states at the Fermi level are averaged over about 0.1 eV.", "A label such as Zr1 counts that element's sites, in the structure's order.", "The formation energy is relative to ω-Zr (lower in r²SCAN than its usual form) and fcc Rh.", "Our list of phases has no other structure of this formula, so none was compared."], "structure": {"cell": {"a": 8.017, "c": 5.527}, "sites": [["Zr", "4d", "1/3", "2/3", 0], ["Zr", "6g", 0.2407, 0, 0.25], ["Rh", "6g", 0.604, 0, 0.25]], "relaxed_in": "r²SCAN", "before_relaxation": {"source": "a calculated one, made by putting other elements into a structure from the Materials Project or the Crystallography Open Database and relaxing it with the learned potential PET-OMat", "space_group": "P6_3/mcm", "cell": {"a": 8.012, "c": 5.579}, "sites": [["Zr", "4d", "1/3", "2/3", 0], ["Zr", "6g", 0.2415, 0, 0.25], ["Rh", "6g", 0.6038, 0, 0.25]]}}, "values": {"formation_energy_eV_per_atom": -0.642, "energy_above_hull_meV_per_atom": 19, "cohesive_energy_eV_per_atom": 6.24, "band_gap_eV": 0.0, "states_at_fermi_level_per_eV_per_atom": 0.84, "unenhanced_sommerfeld_coefficient_mJ_per_K2_per_mol_of_atoms": 1.99, "density_g_per_cm3": 8.26, "volume_Å3_per_atom": 19.23, "magnetic_order": "none", "dimensions_of_bonding": 3, "is_polar": false, "nearest_neighbours_Å": {"Zr–Zr": 2.76, "Zr–Rh": 2.77}, "neighbours": {"Zr1": "8 Zr (2 at 2.76 and 6 at 3.40 Å) and 6 Rh at 2.82 Å", "Zr2": "5 Rh (2 at 2.77, 1 at 2.91 and 2 at 3.03 Å) and 10 Zr (2 at 3.34, 4 at 3.37 and 4 at 3.40 Å)", "Rh": "9 Zr at 2.77 to 3.03 Å and 2 Rh at 3.23 Å"}, "lowest_mixture_of_other_formulas": [{"formula": "Zr2Rh", "space_group": "I4/mmm", "share_of_atoms": 0.75, "formation_energy_eV_per_atom": -0.591, "structure_is_by_analogy": true}, {"formula": "ZrRh", "space_group": "Pnma", "share_of_atoms": 0.25, "formation_energy_eV_per_atom": -0.871, "structure_is_from": "the Materials Project"}], "energy_above_that_mixture_meV_per_atom": 19}, "notes_on_the_results": {"notes": ["The Zr₂Rh in the mixture lies 7 meV per atom below a measured form, which is in space group I4/mcm (COD 1524522).", "The relaxed crystal is itself among the listed phases, one built by analogy with a form of Zr₅Ir₃.", "No lower state came from starting with parallel or opposed spins."]}, "run_times": {"relaxation_and_ground_state": ["The learned potential PET-MAD, first guess at the structure, which DFT may not use (16 atoms): 15 s on 4 vCPUs (Intel Xeon).", "r²SCAN single point, 9 runs (16 atoms): from 18 s to 92 s (both of those: 175 k-points, spin-polarised, light settings) on 4 vCPUs, summing to 5.3 min.", "r²SCAN single point, 3 runs (spin-polarised, light settings): from 7 s (16 atoms, 175 k-points) to 41 s (32 atoms, 100 k-points) on 16 vCPUs, summing to 55 s.", "r²SCAN single point (32 atoms, 126 k-points, spin-polarised, light settings): 4 s on one H100 GPU.", "r²SCAN relaxation (16 atoms, 175 k-points, 5 steps): 59 s on 4 vCPUs (Intel Xeon Platinum 8175M).", "r²SCAN single point with band energies (16 atoms, 175 k-points, bands at 78 k-points): 44 s on 4 vCPUs (Intel Xeon 6975P-C).", "Together these used 44 vCPU-minutes and 4 s of an H100."]}}